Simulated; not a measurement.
{"formula": "KCa2ReN4", "space_group": "Pmn2_1", "property": "electric field gradients and quadrupole couplings", "method": {"name": "r²SCAN", "program": "dft", "known_error": "In our tests on 74 crystals, 83 quadrupole couplings of various elements lay typically 10% from the measured ones, and within 25% four times in five, though small ones can be far off."}, "notes": ["The gradients are for atoms at rest. Vzz is the tensor's principal value of largest size. A coupling is the size of eQVzz/h, for the isotope's tabulated quadrupole moment Q (Stone, IAEA, INDC(NDS)-0833, 2021). A site's number counts its element's sites in the structure's order. The gradients are calculated with harder PAW data than usual, which can change the gradients at elements other than Re by about a tenth.", "Spin–orbit coupling is left out, which can move the gradients at and beside Re. In our tests it moved some heavy elements' by next to nothing, and Bi's in Bi₂Se₃ by over half.", "The remaining notes are on the crystal's structure and ground state.", "The gap in r²SCAN is typically 20 to 30% too narrow, by our tests."], "caution": "Some of these results are doubtful; see the notes after them.", "values": {"sites": {"K": {"Vzz_1e21_V_per_m2": 1.36, "asymmetry": 0.86, "isotope": "39K", "quadrupole_coupling_size_MHz": 1.99, "highest_NQR_line_MHz": 1.11}, "Ca": {"Vzz_1e21_V_per_m2": -3.3, "asymmetry": 0.41, "isotope": "43Ca", "quadrupole_coupling_size_MHz": 3.25, "highest_NQR_line_MHz": 0.686}, "Re": {"Vzz_1e21_V_per_m2": 9.32, "asymmetry": 0.49, "Vzz_axis": "at 16° to its shortest bond (to N)", "isotope": "187Re", "quadrupole_coupling_size_MHz": 437, "highest_NQR_line_MHz": 126}, "N1": {"Vzz_1e21_V_per_m2": 0.73, "asymmetry": 0.42, "isotope": "14N", "quadrupole_coupling_size_MHz": 0.363, "highest_NQR_line_MHz": 0.31}, "N2": {"Vzz_1e21_V_per_m2": 0.93, "asymmetry": 0.54, "isotope": "14N", "quadrupole_coupling_size_MHz": 0.458, "highest_NQR_line_MHz": 0.405}, "N3": {"Vzz_1e21_V_per_m2": 0.89, "asymmetry": 0.54, "isotope": "14N", "quadrupole_coupling_size_MHz": 0.442, "highest_NQR_line_MHz": 0.392}}}, "structure": {"cell": {"a": 8.341, "b": 5.901, "c": 5.7}, "sites": [["K", "2a", 0, 0.2081, 0], ["Ca", "4b", 0.2475, 0.3015, 0.486], ["Re", "2a", 0, 0.803, 0.4642], ["N", "2a", 0, 0.1074, 0.5123], ["N", "2a", 0, 0.7581, 0.1501], ["N", "4b", 0.1825, 0.6783, 0.5838]], "relaxed_in": "r²SCAN", "starting_structure": "a calculated one from the Alexandria database"}, "ground_state": {"method": "r²SCAN", "program": "dft", "energy_above_hull_meV_per_atom": 0, "magnetic_order": "none"}, "notes_on_the_results": {"notes": ["By Löwdin's projections, Re's d orbitals hold 5.03 electrons, and dxy + dx²−y² − (dxz + dyz)/2 − dz² is +0.01, with z along the axis of Vzz. These counts move charge from anions to cations, so they compare only between sites with like neighbours, and to about 0.03 electron. A positive imbalance makes Vzz more positive, but uneven p orbitals, which aren't counted, often outweigh it.", "Where the asymmetry is near 1, Vzz's sign and axis say little."]}, "run_times": {"this_property": ["r²SCAN single point with electric field gradients (16 atoms, 150 k-points, 800 eV cutoff): 2.2 min on 4 vCPUs (Intel Xeon).", "r²SCAN single point (16 atoms, 150 k-points): 61 s on 4 vCPUs (Intel Xeon).", "Together these used 13 vCPU-minutes."]}}